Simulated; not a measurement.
{"formula": "CrRuRh2", "space_group": "Pmm2", "property": "magnetic ordering temperature, exchange couplings and magnons", "method": {"name": "r²SCAN linear response, with a classical Monte Carlo", "program": "The DFT code and UppASD 6.0.2"}, "notes": ["The spins are turned slightly, with all the electrons free to relax, and the energy is mapped on E = −Σ J e·e over pairs of unit vectors, so a positive J favours parallel spins.", "The Curie–Weiss temperature is much rougher than an ordering temperature, and can have the wrong sign where couplings compete.", "A coupling's neighbours are the number of such pairs that an atom of its first site has, on average.", "The remaining notes are on the crystal's structure and ground state.", "r²SCAN puts the magnetic metals Cr, Fe and Co too low in energy beside many of their compounds, so one that has been made can seem unstable, most of all where that element is among its competing phases.", "r²SCAN can give a metal moments that are too large, or that the real one lacks, and can choose the wrong order."], "caution": "Some of these results are doubtful; see the notes after them.", "values": {"neel_temperature_K": 880, "mean_field_temperature_K": 1240, "curie_weiss_temperature_K": -472, "model_keeps_the_order": true, "magnon_bandwidth_meV": 467, "fastest_magnon_speed_km_per_s": 130, "mean_spins_with_what_they_induce_μB": {"Cr": 1.59}, "chief_couplings": [{"pair": "Cr–Cr", "distance_Å": 2.7, "neighbours": 2, "spins": "opposed", "J_meV": -91.8}, {"pair": "Cr–Cr", "distance_Å": 4.67, "neighbours": 2, "spins": "opposed", "J_meV": -10.7}, {"pair": "Cr–Cr", "distance_Å": 5.06, "neighbours": 4, "spins": "parallel", "J_meV": 1.8}, {"pair": "Cr–Cr", "distance_Å": 5.39, "neighbours": 4, "spins": "parallel", "J_meV": 20.7}, {"pair": "Cr–Cr", "distance_Å": 5.39, "neighbours": 2, "spins": "parallel", "J_meV": 1.9}, {"pair": "Cr–Cr", "distance_Å": 6.88, "neighbours": 8, "spins": "opposed", "J_meV": -1.4}, {"pair": "Cr–Cr", "distance_Å": 6.88, "neighbours": 4, "spins": "opposed", "J_meV": 0.0}, {"pair": "Cr–Cr", "distance_Å": 7.14, "neighbours": 4, "spins": "opposed", "J_meV": 3.5}, {"pair": "Cr–Cr", "distance_Å": 8.97, "neighbours": 4, "spins": "opposed", "J_meV": -4.6}]}, "structure": {"cell": {"a": 2.696, "b": 4.277, "c": 4.674}, "sites": [["Cr", "1a", 0, 0, 0], ["Ru", "1b", 0, 0.5, 0.3304], ["Rh", "1c", 0.5, 0, 0.4901], ["Rh", "1d", 0.5, 0.5, 0.837]], "relaxed_in": "r²SCAN", "starting_structure": "a calculated one from the Alexandria database"}, "ground_state": {"method": "r²SCAN", "program": "dft", "energy_above_hull_meV_per_atom": 27, "magnetic_order": "antiferromagnetic"}, "notes_on_the_results": {"notes": ["In this calculation it is a metal.", "All of one atom's couplings add up to: Cr +321 meV. In such a sum each counts as positive where it favours this order. The model fades them out between 12 and 24 Å, and each sum is of the faded ones, though the chief couplings are given whole. In the model, parallel spins lie 221 meV per spin above this order, with the structure held.", "In the model this order is stable against every small turn, so no spiral, canting or other order lies lower.", "The magnons are from linear spin-wave theory without anisotropy. The higher magnons would be broadened by the electrons' spin flips.", "The response is on a k-mesh of 864 points, with a smearing of 0.1 eV.", "A metal's distant couplings converge slowly. In our test on 142 metals of up to 16 atoms, by the force theorem, a k-mesh 1.5 times as fine, with the couplings faded out by 36 Å, changed the mean-field temperature by a median 1%. It changed those stiffnesses and magnon speeds that we would give as values by a median 3%, and one in ten by over 14%, and it reversed the order's stability against small turns in 9 of the metals."]}, "run_times": {"this_property": ["r²SCAN single point (8 atoms, 189 k-points, spin-polarised, light settings): 14 s on 4 vCPUs (AMD EPYC).", "r²SCAN single point with exchange couplings (8 atoms, 864 k-points, spin-polarised): 5.1 min on 16 vCPUs (Intel Xeon).", "UppASD, classical Heisenberg Monte Carlo temperature scan with the model's ground state and spin waves (2 spins and 1,096 couplings per cell, supercells of some thousands of spins): 3.9 min on 4 vCPUs (AMD EPYC).", "Together these used 98 vCPU-minutes."]}}